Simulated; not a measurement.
{"formula": "Pd4Au3", "space_group": "Immm", "property": "orbital make-up of the electronic states", "method": {"name": "r²SCAN, with Löwdin's projections of the states", "program": "our DFT code", "known_error": "In our tests on 61 crystals, our DFT code and VASP agreed within 0.05 eV on a centre and 1 point on a share nine times in ten, but another choice of orbitals often changes a share by 10 to 60% of itself, and typically moves a centre by 0.1 eV, or by 0.3 for an early metal's d and 0.7 for a metal's p."}, "notes": ["Our DFT code projects the states on free atoms' orbitals, made orthogonal by Löwdin's method, and our own script averages over energy, so counts and shares are approximate.", "A shell's centre is the mean energy of the middle 80% of its filled states, over all its element's atoms, and its marks are the means around their 10% and 90% points. Its count includes its share of the bonds, so a formally empty shell has one too.", "Energies are from the Fermi level, and states are counted down to −12 eV. A shell may have gaps between its marks, so its centre is a mean and needn't be a level. Weight in a distant band can pull a mark far out, and the centre too.", "Densities of states are of both spins, and are converged to about 5%, except beside narrow peaks and in dips. Those at the Fermi level are averaged over about 0.1 eV, so beside a steep edge they take in its tail.", "The rest of the states lies in shells that aren't named, such as most elements' outer s, or in no orbital, as between the atoms. Most metals' empty p shells aren't projected on, so their neighbours' counts and shares take in part of that weight.", "These states are calculated without spin–orbit coupling, which would split Au 5d."], "structure": {"cell": {"a": 2.832, "b": 3.959, "c": 19.977}, "sites": [["Pd", "4i", 0, 0, 0.2847], ["Pd", "4i", 0, 0, 0.428], ["Au", "2a", 0, 0, 0], ["Au", "4i", 0, 0, 0.1443]], "relaxed_in": "r²SCAN", "starting_structure": "a calculated one from the Alexandria database"}, "values": {"filled_shells": {"Pd 4d": {"electrons_per_atom": 9.4, "centre_eV": -2.04, "lower_mark_eV": -4.6, "upper_mark_eV": -0.4}, "Au 5d": {"electrons_per_atom": 9.7, "centre_eV": -3.88, "lower_mark_eV": -5.5, "upper_mark_eV": -1.2}}, "states_at_the_fermi_level_per_eV_per_atom": 0.93, "mean_states_per_eV_per_atom_in_ranges_from_the_fermi_level": {"−1.5 to 0 eV": 1.84, "−0.3 to 0 eV": 1.68, "0 to 0.3 eV": 0.47, "0 to 1.5 eV": 0.3}, "shares_at_the_fermi_level_percent": {"Pd 4d": 77, "Au 5d": 14, "the rest": 9}, "states_at_the_fermi_level_per_eV_per_atom_of_its_element": {"Pd 4d": 1.25, "Au 5d": 0.31}}, "ground_state": {"method": "r²SCAN", "program": "our DFT code", "energy_above_hull_meV_per_atom": 12, "magnetic_order": "none"}, "notes_on_the_results": {"notes": ["Within 1.5 eV of the Fermi level the density of states, per eV and atom and averaged over about 0.1 eV, is highest (2.06) at −0.35 eV. Within 1.5 eV of the Fermi level it is lowest (0.24) at +0.55 eV."]}, "run_times": {"this_property": ["Our DFT code, r²SCAN single point with density of states (7 atoms, 13×13×13 k-mesh, 23×23×23 k-mesh for the density of states): 79 s on 16 vCPUs (AMD EPYC)."]}}